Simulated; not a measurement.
{"formula": "CsCrV2O7", "space_group": "P2/c", "property": "relaxed structure and formation energy", "method": {"name": "r²SCAN+U (U = 1 eV on Cr and 1 eV on V)", "program": "dft", "known_error": "On oxides and halides with a U in our tests, it missed measured formation enthalpies by 0.03 eV per atom and volumes by 1% on average. Its competing phases and elements may have used any of our builds. Put on one zero, their energies agreed within 0.13 meV per atom in nine of ten, but about one magnetic run in fifty ended in another state."}, "notes": ["A learned potential took the relaxation's first steps, and DFT finished it. No distortion of lower symmetry was looked for, except any that an order of spins or orbitals brings, so the crystal may be unstable against one.", "The hull is built from a list of measured and predicted phases of these elements, in the same method. Most of those were relaxed by a learned potential and then loosely by DFT, which in a few left the potential's cell as it was.", "The energies of the metals with a U, and of O₂, F₂ and Cl₂, each have a shift that is fitted to measured formation enthalpies.", "A label such as O1 counts that element's sites, in the structure's order.", "The formation energy is relative to bcc Cs, Cr's fitted energy, V's fitted energy and O₂'s fitted energy.", "Our list of phases has no other structure of this formula, so none was compared.", "In our tests on oxides, the gap in r²SCAN with a U missed measured ones by 0.5 eV on average, and was about as often too wide as too narrow.", "r²SCAN+U can choose the wrong magnetic order, or give one to a crystal that really has none."], "caution": "Some of these results are doubtful; see the notes after them.", "values": {"formation_energy_eV_per_atom": -2.393, "energy_above_hull_meV_per_atom": 14, "band_gap_eV": 1.88, "gap_is_direct": false, "least_direct_gap_eV": 1.9, "density_g_per_cm3": 4.52, "volume_Å3_per_atom": 13.33, "magnetic_order": "ferromagnetic", "kind_of_order_is_decided_in_this_method": false, "net_moment_μB_per_formula_unit": 3.0, "dimensions_of_bonding": 3, "is_polar": false, "nearest_neighbours_Å": {"V–O": 1.61, "Cr–O": 1.94, "Cs–O": 3.04}, "neighbours": {"Cs": "10 O at 3.04 to 3.39 Å [2 more O at 3.62 Å]", "Cr": "6 O (2 at 1.94, 2 at 1.99 and 2 at 2.02 Å) [CrO₆ octahedron, angles 79 to 101°]", "V": "6 O (2 at 1.61 to 1.70, 3 at 1.95 to 2.07 and 1 at 2.48 Å, the nearest two 105° apart) [VO₆ octahedron, uneven bonds, angles 69 to 108°]", "O1": "2 Cr at 2.02 Å and 2 V at 2.07 Å", "O2": "1 V at 1.61 Å and 3 Cs (1 at 3.04, 1 at 3.08 and 1 at 3.09 Å)", "O3": "1 V at 1.70 Å, 1 Cr at 1.94 Å (V–O–Cr 111°) and 2 Cs at 3.35 and 3.39 Å", "O4": "3 V (2 at 1.95 and 1 at 2.48 Å) and 1 Cr at 1.99 Å"}, "shortest_distances_of_other_pairs_Å": {"Cr–V": 3.01, "V–V": 3.03, "Cr–Cr": 3.44, "Cs–Cs": 3.63, "Cs–V": 3.76}, "lowest_mixture_of_other_formulas": [{"formula": "Cs3Cr3V4O16", "space_group": "P-1", "share_of_atoms": 0.394, "formation_energy_eV_per_atom": -2.425, "structure_is_by_analogy": true}, {"formula": "Cs3V5O14", "space_group": "P31m", "share_of_atoms": 0.333, "formation_energy_eV_per_atom": -2.42, "structure_is_by_analogy": true}, {"formula": "CrVO4", "space_group": "Cmcm", "share_of_atoms": 0.273, "formation_energy_eV_per_atom": -2.367, "structure_is_from": "the Materials Project"}], "energy_above_that_mixture_meV_per_atom": 14}, "structure": {"cell": {"a": 8.85, "b": 4.892, "c": 6.888, "beta": 100.51}, "sites": [["Cs", "2e", 0, 0.3826, 0.25], ["Cr", "2b", 0.5, 0.5, 0], ["V", "4g", 0.3402, 0.0044, 0.1257], ["O", "2f", 0.5, 0.7145, 0.25], ["O", "4g", 0.172, 0.1192, 0.6258], ["O", "4g", 0.3083, 0.3208, 0.0244], ["O", "4g", 0.3951, 0.1588, 0.3897]], "relaxed_in": "r²SCAN+U (U = 1 eV on Cr and 1 eV on V)", "before_relaxation": {"source": "a calculated one from the Materials Project", "space_group": "P2/c", "cell": {"a": 9.009, "b": 4.994, "c": 7.003, "beta": 99.58}, "sites": [["Cs", "2e", 0, 0.3858, 0.25], ["Cr", "2b", 0.5, 0.5, 0], ["V", "4g", 0.3439, 0.0055, 0.1275], ["O", "2f", 0.5, 0.714, 0.25], ["O", "4g", 0.1745, 0.117, 0.6276], ["O", "4g", 0.3088, 0.3229, 0.0307], ["O", "4g", 0.3992, 0.1572, 0.3911]]}}, "notes_on_the_results": {"notes": ["Through its 6 O, Cr shares edges with 4 V, and corners with 2 Cr (Cr–O–Cr 117°) and 4 V. Through its 6 O, V shares a face with 1 V, edges with 2 Cr and 1 V, and corners with 2 Cr and 2 V (V–O–V 124°). That count leaves out Cs.", "The magnetic order is undecided, since the lowest states are too close to rank with confidence.", "Occupations of the d shells' natural orbitals, out of 1 for each spin, with U = 1 eV on Cr and 1 eV on V: Cr, majority 0.98, 0.97, 0.95, 0.32, 0.30 and minority 0.25, 0.23, 0.10, 0.09, 0.07; V, majority 0.39, 0.36, 0.32, 0.31, 0.29 and minority 0.38, 0.35, 0.30 × 2, 0.23.", "The band gap runs from the top of the valence bands at the zone-boundary point k = (0.5, 0.5, −0.5) in the majority spin to the bottom of the conduction bands at the zone-boundary point k = (0.5, 0.5, 0) in the other. The least direct gap within one spin lies at Γ. Here k is in the reciprocal axes of the conventional cell."]}, "run_times": {"relaxation_and_ground_state": ["The learned potential PET-OMat, first guess at the structure, which DFT may not use (22 atoms): 15 s on 4 vCPUs (Intel Xeon).", "r²SCAN+U single point, 17 runs (spin-polarised): from 6 s (22 atoms, 36 k-points) to 1.7 min (88 atoms, 48 k-points) on 16 vCPUs, summing to 6.7 min.", "r²SCAN+U single point, 7 runs (22 atoms): from 12 s (36 k-points, light settings) to 60 s (192 k-points, spin-polarised) on 4 vCPUs, summing to 2.8 min.", "r²SCAN+U single point (44 atoms, 96 k-points, spin-polarised): 4 s on one H100 GPU.", "r²SCAN+U relaxation (22 atoms, 36 k-points, spin-polarised, 7 steps): 40 s on 16 vCPUs (Intel Xeon).", "r²SCAN+U single point with band energies, 2 runs (22 atoms, 192 k-points, spin-polarised): 4 s (bands at 10 k-points) and 4 s (bands at 95 k-points) on one H100 GPU.", "r²SCAN+U single point with band energies (22 atoms, 192 k-points, bands at 71 k-points, spin-polarised): 39 s on 16 vCPUs (Intel Xeon).", "Together these used 2.3 vCPU-hours and 12 s of an H100."]}}